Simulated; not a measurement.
{"step": "MoCl4* → MoCl3* + Cl*", "face": "Mo(321)", "about": "Part of a network of reactions for the thermal atomic layer deposition of Mo on itself. The slab was cut from the crystal at rev-vdW-DF2's lattice (a = 3.149 Å), and is 8.2 Å thick, with its lowest 45% of atoms held. It has narrow (110) terraces, between close-packed steps. In rev-vdW-DF2's tests of this slab with Cl, CO and an adatom, a finer k-mesh than the energies' moved an energy of adsorption by up to 0.02 eV (0.9%), a wider cell (where the site was the same) by 0.010 eV (0.5%), and more held layers by 0.007 eV (0.4%), where the percentages are of those energies' mean size.", "method": "Plane-wave PAW DFT in our DFT code. rev-vdW-DF2 made the structures and vibrations, from starts that learned potentials proposed, and r²SCAN+rVV10, optB88-vdW and RPBE are single points on those structures. optB88-vdW is close kin to rev-vdW-DF2, so their agreement shows little, and RPBE has no dispersion, so it binds large fragments too weakly. A star marks what is adsorbed. Each fragment is alone in its cell on a clean face, where a film that grows is crowded and rough. Energies are electronic, with no zero-point energy unless they say so. The slab is Mo66, with its lowest 30 atoms held, in a cell of 1.11 nm² by 25 Å, with a dipole correction. Its k-mesh is 2×2 shifted for structures and 3×3 for energies, which are extrapolated from a Gaussian smearing of 0.2 eV. Each energy had a search for lower electronic states. rev-vdW-DF2's also tested for a magnet, and the other methods have spin only where it found one. Wavenumbers are with the slab held still, so by the reduced mass the stretch of a bond to one of its atoms is too low, by up to about half where that atom is much the lighter. Reactants and products are each at their lowest found, and apart, from runs that aren't among those timed here. For a metal complex that any cycle doses, a whole silane, H2, O2, O3 and N2O, that is only among the forms in which it lands from the gas. Free molecules and solids were relaxed in rev-vdW-DF2 too, in cells and meshes of their own, and each method has one cutoff for them and the slab. Atoms count as bonded within 1.22 times the sum of their covalent radii plus 0.1 Å, and hollows of different stacking aren't told apart.", "search": "The learned potential PET-MAD began 18 scans and 40 guesses with the bonds half made, and refined the lowest, which it also tried at 24 other places. Another learned potential climbed from 32 copies of the lowest tops. DFT tried 3 of the lowest paths, and a lower one may exist. Moves between sites and conformers are taken to be faster than the step. One calculator jumped between all these structures, which is the likely cause of any warning on its trajectory's energy.", "known_errors": ["Against 15 barriers of small molecules on Ru, Rh, Ir and NiAl, derived from measurements (three are those of functionals that match molecular beams, one of them RPBE), the mean absolute error was 0.41 eV (46% of the mean size) in rev-vdW-DF2, 0.50 (55%) in r²SCAN+rVV10, 0.35 (39%) in optB88-vdW and 0.16 (18%) in RPBE. On average rev-vdW-DF2 put the 7 from the gas 0.56 eV (77%) too low, the 5 splittings on the surface 0.29 eV (31%) too low and the 3 recombinations 0.28 eV (22%) too high. In rev-vdW-DF2, 29 differences between them of over 0.2 eV (0.87 on average) were 58% off, and 86% had the right sign. So rev-vdW-DF2 missed our pass mark (0.2 eV and 25%, with differences under 50% off and 85% right in sign). RPBE met it. Trends between faces are barely tested. No measured case had a halogen, a precursor or a large ligand, or was on Mo or a silicide.", "In all 26 whole reactions that were checked against tabulated enthalpies (of metal halides, carbonyls and RuO₄), all four methods put the way from the gaseous precursor to the film too far uphill, by a mean 1.6 to 1.9 eV a molecule (47% to 57% of the mean size). Their spread doesn't show this error, and how it's shared among the steps is unknown.", "A random 162 steps were searched again on PET-MAD alone, about three times as hard and from another seed. In rev-vdW-DF2 its top was over 0.1 eV lower (about 14% of a typical barrier) in 24, and that much higher in 11. Only 10 of the lower ones were converged saddles that lead to the products, and those were at most 0.5 eV lower.", "As a test of the program alone, VASP made r²SCAN+rVV10 single points on the same structures for 1099 steps of smaller fragments without spin. Its barriers differed from our DFT code's by a mean 0.004 eV (0.6% of their mean size), and by at most 0.03."], "outcome": "The top is a saddle that was converged on DFT's forces, with a negative curvature along its mode. DFT relaxations from its two sides gave the structures before and after it. Those could stop at 0.05 eV/Å, so either may be a shelf and no true minimum.", "top_above_the_reactants_eV": {"rev-vdW-DF2": 0.06, "r²SCAN+rVV10": 0.05, "optB88-vdW": 0.07, "RPBE": 0.13, "range": "0.08 eV, of values near zero (0.02 eV without RPBE)"}, "top_above_the_free_molecule_eV": {"rev-vdW-DF2": -5.91, "r²SCAN+rVV10": -6.16, "optB88-vdW": -5.82, "RPBE": -3.73, "range": "2.43 eV, 45% of their mean size (0.34 eV without RPBE)", "signs": "agree"}, "rates": {"about": "By transition-state theory, at kT/h over the highest in free energy of the top and the two sides, with no tunnelling, diffusion or count of equivalent paths. Where two fragments meet, a constant is per site, and is to be multiplied by both coverages. The adsorbate's atoms vibrate harmonically on a rigid slab, with imaginary modes and those under 50 cm⁻¹ raised to that, which understates the entropy of what is loosely bound.", "°C": [200, 300, 400], "forward": {"rev-vdW-DF2_zero_point_change_to_the_top_eV": -0.01, "rev-vdW-DF2_prefactor_over_the_top_at_300_°C_per_s": "2.3e+12", "log10_rate_constant_per_s": {"rev-vdW-DF2": [11.8, 11.9, 12.0], "r²SCAN+rVV10": [11.9, 12.0, 12.0], "optB88-vdW": [11.7, 11.8, 11.9], "RPBE": [11.1, 11.3, 11.5], "range": [0.8, 0.7, 0.5], "range_without_RPBE": [0.2, 0.2, 0.1]}}, "from_the_gas": {"about": "Of an ideal gas that is trapped at every collision, and then either leaves or takes this step, on 15 sites a nm².", "collisions_per_site_and_s_at_10_Pa": [5200.0, 4800.0, 4400.0], "log10_chance_per_collision": {"rev-vdW-DF2": [0.0, 0.0, 0.0], "r²SCAN+rVV10": [0.0, 0.0, 0.0], "optB88-vdW": [0.0, 0.0, 0.0], "RPBE": [0.0, 0.0, 0.0], "range": [0.0, 0.0, 0.0], "range_without_RPBE": [0.0, 0.0, 0.0]}}}, "in_rev-vdW-DF2": {"apart": {"MoCl4*": "Mo to 4 Mo; Cl to 2 Mo (×3); Cl to 1 Mo", "Cl*": "Cl to 2 Mo"}, "along_the_path": {"before": {"eV_against_the_top_on_the_structures_mesh": -0.02, "parting_Mo1–Cl3_Å": 2.57, "bonded": "Mo to 4 Mo; Cl to 2 Mo (×4)"}, "top": {"eV_against_the_top_on_the_structures_mesh": 0.0, "parting_Mo1–Cl3_Å": 2.65, "bonded": "Mo to 3 Mo; Cl to 2 Mo (×4)"}, "after": {"eV_against_the_top_on_the_structures_mesh": -1.8, "parting_Mo1–Cl3_Å": 5.16, "bonded": "Mo to 6 Mo; Cl to 3 Mo; Cl to 2 Mo (×2); Cl to 1 Mo"}}, "at_the_top": {"bonds_to_the_slab_Å": {"Mo1–Mo(s)": [2.49, 2.5, 3.12], "Cl2–Mo(s)": [2.56, 2.89], "Cl3–Mo(s)": [2.51, 2.78], "Cl4–Mo(s)": [2.56, 2.58], "Cl5–Mo(s)": [2.6, 2.72]}, "own_bonds_Å": {"Mo1–Cl2": 2.56, "Mo1–Cl3": 2.65, "Mo1–Cl4": 2.58, "Mo1–Cl5": 2.55}, "bader_charge_e": -1.73, "bader_charges_e": {"Mo1": 0.73, "Cl2": -0.61, "Cl3": -0.61, "Cl4": -0.63, "Cl5": -0.6}, "work_function_eV": {"clean": 4.45, "with_it": 4.47}, "d_band_centre_of_the_bonded_atoms_when_clean_eV": -0.19, "largest_move_of_a_slab_atom_Å": 0.1, "wavenumbers_cm-1": "36i 64 75 81 104 128 138 141 164 169 197 209 217 221 250", "structure_Å": "Mo1 0.00 0.00 1.19; Cl2 2.00 -1.55 1.58; Cl3 1.26 2.15 2.11; Cl4 -1.55 -1.91 1.96; Cl5 -1.93 1.66 1.34; Mo(s) -1.35 -0.90 -1.48; Mo(s) -0.41 1.52 -0.75; Mo(s) 1.64 -0.35 -0.65; Mo(s) 3.64 -2.23 -0.70; Mo(s) 0.66 3.93 0.06; Mo(s) 2.67 2.00 0.04; Mo(s) -1.28 -3.57 0.03; Mo(s) -3.30 -1.67 0.07; Mo(s) -2.34 3.43 -0.68"}}, "notes": ["MoCl3* has no energy, as it relaxed to MoCl* + 2 Cl*.", "Past the top further bonds part, to give MoCl2* + 2 Cl*, so the path doesn't end at the equation's products, and any backward rate follows only from detailed balance."], "doubts": ["Some of these results are doubtful; see the notes after them."], "notes_on_the_results": {"doubts": ["On PET-MAD the molecule broke as it landed in 82 of 112 tries, so it probably also has a faster way to split than this one."]}, "run_times": ["a search for a fragment's poses with the learned potential PET-MAD (71 atoms): 884 s on 16 vCPUs (AMD EPYC).", "a search for a step's saddles with the learned potential PET-MAD (71 atoms): 1,117 s on 16 vCPUs (AMD EPYC).", "rev-vdW-DF2 search for a saddle and its ends in our DFT code, with the learned potential PET-MAD choosing the steps, 2 runs (71 atoms): 883 to 1,881 s each on 16 vCPUs (AMD EPYC).", "rev-vdW-DF2 relaxation of a slab in our DFT code (66 atoms): 29 s on 16 vCPUs (AMD EPYC).", "rev-vdW-DF2 single point on a slab in our DFT code, with a search for lower electronic states, 3 runs (66 to 71 atoms): 16 to 453 s each on 16 vCPUs (AMD EPYC).", "r²SCAN+rVV10 single point on a slab in our DFT code, with a search for lower electronic states, 2 runs (66 to 71 atoms): 117 to 200 s each on 16 vCPUs (AMD EPYC).", "optB88-vdW single point on a slab in our DFT code, with a search for lower electronic states, 2 runs (66 to 71 atoms): 36 to 73 s each on 16 vCPUs (AMD EPYC).", "RPBE single point on a slab in our DFT code, with a search for lower electronic states, 2 runs (66 to 71 atoms): 34 to 55 s each on 16 vCPUs (AMD EPYC).", "searches for saddles and their ends with a learned potential, and not DFT (71 atoms): 30 s on one shared H100.", "rev-vdW-DF2 force constants of an adsorbate by finite differences in our DFT code (71 atoms): 639 s on 16 vCPUs (AMD EPYC)."]}